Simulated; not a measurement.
{"formula": "AgBiSe2", "space_group": "R-3m", "property": "point defect", "of": {"defect": "interstitial H"}, "method": {"name": "r²SCAN supercell at one k-point, searched from several starting structures in PBEsol, corrected for its size, and set against HSE06's band edges", "program": "VASP 6.6.1, with our DFT code for the band edges and the permittivity, and pydefect 0.10.1 for the correction", "known_error": "Hydrogen's levels were 0.07 eV from measured ones on average in eight semiconductors; formation energies were 0.5 eV off for Schottky and Frenkel pairs, nearly all in halides, and a like calculation of neutral oxygen vacancies was 0.8 eV off."}, "notes": ["Charges from +1 to −1 were calculated, in a supercell of 48 atoms whose images lie 10.9 Å apart. There, at one mean-value k-point, away from Γ, VASP relaxed eleven defect structures with PBEsol, and then, with r²SCAN, the best at each charge that the defect held. A relaxation stops, often at its first step in the second functional, once it is predicted to gain under 4 meV more in the first or 8 meV in the second, and that gain is counted. One that runs out of steps may have up to 50 meV left. The size correction (after Kumagai and Oba) uses a static permittivity of 41 to 105 by axis.", "H₂ is taken as no richer than at 1000 K and 1 bar, and all else is at 0 K.", "Only its likeliest places were calculated, so a lower one may have been missed. Only the nearest neighbours are listed, so longer bonds may be left out.", "The remaining notes are on the crystal's structure and ground state.", "A measured crystal that otherwise matches it is reported with a distortion to a lower symmetry, which the calculated one lacks.", "r²SCAN puts Cu's and Ag's filled d levels too high, so such a compound's gap is typically 0.6 to 1.1 eV too narrow, and can close.", "With spin–orbit coupling a gap in r²SCAN is usually too narrow, so it needn't be nearer the real one than the gap without."], "caution": "The crystal's structure or ground state is in some doubt; see the notes after the results.", "structure": {"cell": {"a": 4.171, "c": 19.801}, "sites": [["Ag", "3a", 0, 0, 0], ["Bi", "3b", 0, 0, 0.5], ["Se", "6c", 0, 0, 0.2538]], "relaxed_in": "r²SCAN", "starting_structure": "a measured one from the Crystallography Open Database"}, "values": {"host_band_gap_eV": 0.72, "stable_charges": [1, 0], "transition_levels": [{"charges": "+1/0", "above_valence_band_eV": 0.72, "below_conduction_band_eV": 0.0, "kind": "shallow donor"}], "formation_energy_with_fermi_level_at_valence_band_top_eV": {"+1": 1.1, "0": 1.82, "-1": 2.58}, "formation_energy_with_fermi_level_in_mid_gap_eV": 1.46, "growth_for_these_energies": {"favours_the_defect": "most", "chemical_potentials_from_elements_at_0_K_eV": {"H": -0.71}, "in_equilibrium_with": ["H₂ gas at 1000 K and 1 bar"]}}, "ground_state": {"method": "r²SCAN", "program": "our DFT code", "energy_above_hull_meV_per_atom": 0, "magnetic_order": "none"}, "notes_on_the_results": {"notes": ["Aligned by the mean electrostatic potential, HSE06's valence-band top lies 0.24 eV below r²SCAN's, and its conduction-band bottom level with r²SCAN's, whose gap is 0.48 eV with the supercell's settings. These values leave out spin–orbit coupling, which narrows the ground state's gap by 0.28 eV. Unless it is said below, a deep level stays put while those edges move, so its depth changes by that edge's shift.", "The level (+1/0) is shallow: no deeper state of its electron was found by a search that began in PBEsol, and a hydrogen-like model with a calculated band mass of 0.19 free-electron masses binds it by under 0.01 eV. No negative state was found to be stable in the gap (though the crossing (+1/−1) lies only 0.01 eV inside the conduction band).", "At a charge of +1, it has 1 Se at 1.56 Å and 1 Ag at 1.83 Å.", "At a charge of −1 it or the atoms near it can rearrange, but the best such structure that was found misses being stable by 0.03 eV where it comes nearest: it has 1 Ag at 1.83 Å and 1 Bi at 2.06 Å.", "The remaining notes are on the crystal's structure and ground state.", "The crystal's relaxation began in space group P-3m1 with 12 atoms in the primitive cell, and ended within 0.03 Å of the higher symmetry of space group R-3m.", "Learned potentials relaxed some other structures of this formula and put them higher, and DFT didn't calculate them, so one may still be lower."]}, "run_times": {"this_property": ["Our DFT code, HSE06 single point with band energies (4 atoms, 196 k-points, bands at 7 k-points): 80 s on 16 vCPUs (AMD EPYC).", "Our DFT code, HSE06 single point (4 atoms, 196 k-points): 23 s on 16 vCPUs (AMD EPYC).", "Our DFT code, r²SCAN single point with band energies (4 atoms, 196 k-points, bands at 4 k-points): 7 s on 4 vCPUs (AMD EPYC).", "Our DFT code, r²SCAN DFPT Γ-point phonons, permittivity and Born charges with their ground state (4 atoms, 256 k-points, 1,372-point k-mesh for the density and further k-points of its own for the field's response): 53 s on 16 vCPUs (AMD EPYC).", "pydefect, finite-size charge corrections, 11 runs: 2 to 3 s each on 4 vCPUs, summing to 31 s.", "Its runs, timed or not, include those on the perfect crystal, and any on an element, but not those behind its hull of competing phases."]}}